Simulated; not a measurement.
{"formula": "MoCoB", "space_group": "Pnma", "property": "dilute substitutional solute", "of": {"solute": "Si"}, "method": {"name": "r²SCAN supercell, relaxed in a fixed cell and corrected for its strain", "program": "dft", "known_error": "In pure non-magnetic metals, plain r²SCAN missed 22 measured heats of solution by 0.13 eV on average and up to 0.5, 32 changes of volume by 0.6 Å³ and up to 3.8, with transition metals' the worst, and 18 bindings with a vacancy by 0.07 eV and up to 0.2, and all three heats at saturation were 0.3 to 0.7 eV too high; no compound was checked."}, "notes": ["One atom of Si took the place of one of B or Co or Mo in a supercell of 72 atoms that repeats every 9.3 Å, and the atoms were relaxed in the fixed cell. Each of three unlike sites was calculated.", "The remaining notes are on the crystal's structure and ground state.", "r²SCAN puts the magnetic metals Cr, Fe and Co too low in energy beside many of their compounds, so one that has been made can seem unstable, most of all where that element is among its competing phases."], "values": {"replaces": "B", "heat_of_solution_from_its_element_eV": -0.59, "chemical_potential_of_the_replaced_atom_for_that_heat_from_its_element_eV": -1.15, "heat_of_solution_at_saturation_eV": 0.68, "change_of_volume_Å3_per_solute_atom": 7.2}, "structure": {"cell": {"a": 5.708, "b": 3.223, "c": 6.565}, "sites": [["Mo", "4c", 0.027, 0.25, 0.174], ["Co", "4c", 0.143, 0.25, 0.5577], ["B", "4c", 0.2732, 0.25, 0.8755]], "relaxed_in": "r²SCAN", "starting_structure": "a measured one from the Crystallography Open Database"}, "ground_state": {"method": "r²SCAN", "program": "dft", "energy_above_hull_meV_per_atom": 5, "magnetic_order": "none"}, "notes_on_the_results": {"notes": ["Its heat of solution on B is −0.59 eV, counted from Si (space group Fd-3m), so dissolving it gives off heat. That is for the growth of the host that favours the solute most, with a chemical potential, counted from the element at 0 K, of −1.15 eV for B, in equilibrium with elemental Co, elemental Mo and solid Mo₂CoB₂ from the Materials Project. The heat would be 0.37 eV on Co and 1.42 eV on Mo, in the growth that favours each. So those differences needn't be site preferences. The Si prefers the site of B to that of Co by 0.97 eV where the host is grown poorest in B, and the site of B to that of Co by 0.39 eV where it is poorest in Co or Mo. At saturation the heat on B is 0.68 eV, with chemical potentials, counted from the elements at 0 K, of −0.96 eV for Si and −0.84 eV for B, in equilibrium with elemental Co, solid Mo₂CoB₂ from the Materials Project and solid MoCoSi from our own calculations. That heat depends on how stable solid MoCoSi really is, for which only a predicted structure was used. The higher the heat at saturation, the less dissolves.", "With the Si on B, relaxing moves the nearest atoms: 4 Co by 0.08 Å outwards on average; 5 Mo by 0.09 Å outwards. The Si stays on the site, and as nearest neighbours has 4 Co at 2.17 to 2.27 Å and 5 Mo at 2.47 Å. By the cell's stress and the host's bulk modulus, each atom of Si would swell the crystal by 7.2 Å³, or 71% of a mean atom's volume. For the fixed cell's strain, 0.05 eV has been taken off its energy there. For a large misfit, larger cells changed the heats by up to 0.2 eV in our three tests, and may change them by more. This state has no moments, and no run started with one on the solute.", "On Co the Si would change the volume by +1.7 Å³, and has 4 B at 2.15 to 2.32 Å, 2 Co at 2.35 Å and 2 Mo at 2.58 Å. On Mo it would change the volume by −2.5 Å³, and has 5 B at 2.32 to 2.46 Å, 6 Co at 2.46 to 2.63 Å and 2 Mo at 2.85 Å.", "No site between the atoms was calculated. Each cell was relaxed again after the Si had been pushed 0.3 Å off its place, so that no symmetry could hold it. That gained no more than 0.02 eV. A lower form may still have been missed. Zero-point motion and the entropy of vibrations are left out."]}, "run_times": {"this_property": ["Choice of a supercell: 2 s on 16 vCPUs (AMD EPYC).", "r²SCAN single point, 9 runs: from 48 s (12 atoms, 1,470 k-points) to 7.0 min (72 atoms, 245 k-points) on 16 vCPUs (AMD EPYC), summing to 29 min.", "r²SCAN relaxation in a fixed cell, 9 runs (72 atoms, 24 k-points): from 52 s to 80 s (both of those: 4 steps) on 16 vCPUs (AMD EPYC), summing to 11 min.", "Together these used 11 vCPU-hours.", "Its runs, timed or not, include those on the perfect crystal, but not any shared ones behind its elements' energies and its competing phases."]}}